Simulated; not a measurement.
{"material": "ZrSi₂ on AlSb(110)", "family": "semiconductors under one contact", "design": {"semiconductor": "AlSb", "face": "(110)", "contact": "ZrSi2"}, "name": "ZrSi₂ on AlSb(110)", "semiconductor": "AlSb", "semiconductor_face": "(110)", "contact": "ZrSi2", "contact_structure": "C49", "contact_space_group": "Cmcm", "spin": "none, so any magnetic order is left out", "terminating_element": null, "segregated_element": null, "method": "Periodic cells of alternating semiconductor and contact, each with two interfaces and its own orientation of the contact, which takes the strain. The learned potential PET-MAD chose each cell's endings and arrangement. Our DFT code then relaxed all but the semiconductor's middle in r²SCAN (PAW, 480 eV). A barrier joins r²SCAN's Fermi level to the bulk's HSE06 band edges through the electrostatic potential in that middle, with spin–orbit coupling in the valence edge. It and the interface energy are means of the cell's two interfaces. The interface energy is against the bulk semiconductor and the strained contact, whose strain energy is the learned potential's, at the chemical potentials given, which are in the middle of any range that is left free, and against the pure element for any added atoms. That with no reservoir has each cell at the potentials that favour it least, of those that the two crystals allow. A relaxation has settled once its forces are under 0.12 eV/Å and the next step promises under 0.03 eV, or once they are under 0.35 eV/Å and two steps have gained under 0.03 eV.", "check_against_measurements": {"summary": "The calculated electron barriers were compared with 84 published values, for cleanly laid metals and a few silicides on 16 semiconductors, and their difference between two semiconductors under one contact was 0.42 eV off (root mean square), or 0.38 eV without two partly finished cases. Diamond, SiC, GaN and ZnO were then set aside, as their barriers had been 0.6 to 1.2 eV off in separate checks of changing the contact, and on the other eleven it was 0.30 eV off, against 0.58 eV for predicting none, with barriers that were 0.16 eV too low on average, and nearly 0.4 eV on ZnS, ZnTe and CdTe. The difference between two contacts on one III–V crystal was worse than predicting none, and so was that between two nitrides or other such compounds on Si or Ge. On Ge, counting a later comparison, six of the seven contacts that were calculated under 0.35 eV measure 0.49 to 0.60. The ordered alloys, InAs, GaSb, AlSb, AlP, BP, BAs, BeTe, CdSe, the polar faces of CdS, compound contacts on any of these but Si and Ge, hole barriers, interface energies and the effect of changing the face are unchecked.", "properties": {"electron barrier": {"bar": "missed, with an error in a change of 0.42 eV, against a bar of 0.40 and 1.50 for predicting no change, once two partly finished cases are counted", "least_change_taken_as_resolved": "0.45 eV"}}, "failed": {"a barrier's change between two contacts on one III–V crystal": "an error in a change of 0.22 eV, against a bar of 0.40 and 0.17 for predicting no change", "a barrier's change between two nitrides or other such compounds on Si or Ge": "an error in a change of 0.36 eV, against a bar of 0.40 and 0.26 for predicting no change"}}, "notes": ["every interface is clean and at 0 K; the search lets the outer 3 to 4 Å of each crystal mix, which for a reactive metal can take up most or all of the contact, as that may be only 11 Å thick", "the search is short and can miss the lowest arrangement, and the barriers have no image lowering or band bending", "the k-mesh is shifted to leave out the zone's centre, so states at a band's very edge aren't sampled; a negative barrier means that the Fermi level lies in the band, and its size is rough", "VASP supplied the band edges' small steps from the k-mesh to the true extrema, and the spin–orbit shift"], "electron_barrier_eV": 0.79, "hole_barrier_eV": 0.78, "hse06_band_gap_eV": 1.57, "interface_energy_J_per_m2": 0.84, "interface_energy_with_no_reservoir_J_per_m2": 1.46, "values_are": "means over the cells", "cells_without_a_result": 0, "barrier_standard_error_eV": 0.08, "barrier_standard_error_is": "from the 0.14 eV by which such a contact's cells usually scatter", "chemical_potentials_against_the_elements_eV": {"Al": -0.27, "Sb": -0.27, "Zr": -0.99, "Si": -0.5}, "cells": [{"contact_face": "(010)", "contact_strains_percent": [2.6, -2.7], "area_angstrom2": 81.0, "formula": "Al41Sb39Si58Zr36", "electron_barrier_eV": 0.86, "hole_barrier_eV": 0.71, "interface_energy_J_per_m2": 0.71, "k_mesh": [4, 4, 1], "largest_force_eV_per_angstrom": 0.086, "relaxation_settled": true, "thickest_mixed_layer_angstrom": 0.0, "contact_atoms": 94, "contact_atoms_over_3.6_angstrom_from_the_semiconductors": 72, "structure_from_the_learned_potential": {"lattice_angstrom": [[4.37, 6.18, 0.0], [-8.74, 6.18, 0.0], [0.721, -2.066, 48.515]], "species": ["Zr", "Zr", "Zr", "Zr", "Zr", "Zr", "Si", "Si", "Si", "Si", "Si", "Si", "Si", "Si", "Si", "Si", "Si", "Zr", "Zr", "Zr", "Zr", "Zr", "Zr", "Sb", "Al", "Al", "Al", "Sb", "Al", "Sb", "Al", "Sb", "Sb", "Al", "Sb", "Al", "Sb", "Al", "Al", "Al", "Sb", "Sb", "Al", "Al", "Al", "Sb", "Sb", "Sb", "Al", "Al", "Al", "Sb", "Sb", "Sb", "Al", "Al", "Al", "Sb", "Sb", "Sb", "Al", "Al", "Al", "Sb", "Sb", "Sb", "Al", "Al", "Al", "Sb", "Sb", "Sb", "Al", "Al", "Al", "Sb", "Sb", "Sb", "Al", "Sb", "Al", "Sb", "Sb", "Al", "Sb", "Al", "Sb", "Al", "Al", "Sb", "Al", "Sb", "Al", "Sb", "Sb", "Al", "Sb", "Al", "Al", "Sb", "Al", "Al", "Sb", "Zr", "Zr", "Zr", "Zr", "Zr", "Zr", "Si", "Si", "Si", "Si", "Si", "Si", "Si", "Si", "Si", "Si", "Si", "Zr", "Zr", "Zr", "Zr", "Zr", "Zr", "Si", "Si", "Si", "Si", "Si", "Si", "Si", "Si", "Si", "Si", "Si", "Si", "Zr", "Zr", "Zr", "Zr", "Zr", "Zr", "Si", "Si", "Si", "Si", "Si", "Si", "Si", "Si", "Si", "Si", "Si", "Si", "Zr", "Zr", "Zr", "Zr", "Zr", "Zr", "Si", "Si", "Si", "Si", "Si", "Si", "Si", "Si", "Si", "Si", "Si", "Si"], "cartesian_positions_angstrom": [[1.506, 7.277, -17.299], [-0.701, 4.153, -17.3], [-3.604, 6.172, -17.297], [-1.364, 9.345, -17.292], [-6.548, 8.248, -17.284], [-4.297, 11.429, -17.279], [-3.963, 8.796, -16.613], [-1.037, 6.726, -16.6], [1.848, 4.684, -16.577], [-6.103, 5.701, -16.346], [-0.418, 1.672, -16.248], [-3.136, 3.605, -16.199], [-2.476, 7.752, -15.102], [-5.448, 9.829, -15.068], [0.381, 5.692, -15.007], [-7.612, 6.741, -14.857], [-4.658, 4.686, -14.724], [2.915, 6.215, -14.262], [-2.902, 10.266, -14.253], [0.024, 8.237, -14.204], [-4.954, 7.356, -14.199], [0.764, 3.123, -14.184], [-2.111, 5.244, -14.137], [-1.838, 2.546, -12.61], [-5.593, 10.166, -12.579], [0.565, 5.606, -12.456], [-5.424, 5.153, -12.292], [-2.354, 7.862, -12.285], [-8.12, 5.758, -12.1], [-6.578, 7.874, -11.722], [-2.079, 3.198, -10.004], [-4.438, 4.484, -9.879], [0.058, 4.825, -9.85], [-2.226, 9.061, -9.801], [-4.297, 10.78, -9.709], [2.169, 3.229, -9.558], [-2.156, 1.643, -7.753], [-4.402, 6.097, -7.701], [0.045, 6.25, -7.616], [4.344, 6.224, -7.6], [-2.222, 7.629, -7.59], [-6.544, 7.678, -7.571], [-2.185, 9.27, -5.463], [-6.555, 9.27, -5.463], [-2.185, 3.09, -5.463], [-4.37, 4.635, -5.463], [-4.37, 10.816, -5.463], [0.0, 4.635, -5.463], [-4.37, 6.18, -3.278], [-4.37, 12.361, -3.278], [0.0, 6.18, -3.278], [-2.185, 7.725, -3.278], [-6.555, 7.725, -3.278], [2.185, 7.725, -3.278], [-2.185, 9.27, -1.092], [-6.555, 9.27, -1.092], [-2.185, 3.09, -1.092], [-4.37, 4.635, -1.092], [-4.37, 10.816, -1.092], [0.0, 4.635, -1.092], [-4.37, 6.18, 1.092], [-8.74, 6.18, 1.092], [0.0, 6.18, 1.092], [-2.185, 7.725, 1.092], [-6.555, 7.725, 1.092], [2.185, 7.725, 1.092], [-2.185, 9.27, 3.278], [-6.555, 9.27, 3.278], [-2.185, 3.09, 3.278], [-4.37, 4.635, 3.278], [-4.37, 10.816, 3.278], [0.0, 4.635, 3.278], [-4.37, 6.18, 5.463], [-8.74, 6.18, 5.463], [0.0, 6.18, 5.463], [-2.185, 7.725, 5.463], [-6.555, 7.725, 5.463], [2.185, 7.725, 5.463], [-2.183, 9.294, 7.59], [-4.377, 4.646, 7.64], [-2.216, 3.073, 7.648], [-0.016, 4.594, 7.658], [-4.35, 10.844, 7.672], [-6.535, 9.278, 7.678], [-2.178, 7.698, 9.716], [-4.389, 6.227, 9.784], [2.128, 7.615, 9.776], [0.044, 0.09, 9.818], [-0.057, 6.086, 9.872], [-6.519, 7.823, 9.959], [-2.206, 9.409, 11.725], [-4.302, 4.599, 11.893], [-2.238, 2.874, 11.984], [-4.314, 11.006, 12.037], [-0.083, 4.482, 12.059], [-6.457, 9.387, 12.199], [-2.224, 7.875, 13.898], [-3.77, 5.758, 14.288], [-1.083, 5.149, 14.467], [2.002, 7.856, 14.469], [-3.805, 11.778, 14.643], [-5.602, 3.977, 14.772], [-6.222, 8.721, 14.8], [2.245, 5.239, 16.329], [-3.622, 9.298, 16.374], [-0.6, 7.351, 16.383], [0.009, 2.051, 16.395], [-2.918, 4.08, 16.441], [-5.842, 6.211, 16.45], [-0.302, 4.679, 16.899], [-3.256, 6.736, 17.037], [-4.004, 11.866, 17.19], [-1.092, 9.822, 17.258], [1.877, 7.749, 17.287], [1.218, 3.599, 18.391], [-4.798, 7.844, 18.439], [-1.744, 5.693, 18.528], [-2.536, 10.858, 18.765], [3.32, 6.719, 18.784], [0.395, 8.789, 18.804], [-4.308, 5.242, 19.468], [-2.19, 8.239, 19.475], [-1.377, 3.158, 19.482], [0.752, 6.167, 19.487], [-5.084, 10.326, 19.491], [-7.247, 7.269, 19.49], [-1.056, 9.823, 21.604], [-3.241, 6.734, 21.62], [-3.968, 11.882, 21.615], [-6.155, 8.792, 21.629], [1.861, 7.763, 21.61], [-0.322, 4.671, 21.629], [-0.692, 7.244, 21.639], [-2.87, 4.165, 21.634], [-3.609, 9.306, 21.642], [-5.786, 6.225, 21.637], [2.223, 5.182, 21.65], [0.044, 2.104, 21.646], [0.402, 8.795, 23.772], [-1.784, 5.704, 23.793], [-2.509, 10.853, 23.777], [-4.695, 7.762, 23.794], [3.316, 6.734, 23.78], [1.131, 3.643, 23.8], [-2.147, 8.28, 24.562], [-4.333, 5.188, 24.564], [-5.059, 10.339, 24.564], [-7.245, 7.247, 24.565], [0.766, 6.221, 24.562], [-1.42, 3.129, 24.564], [-0.692, 7.248, 26.139], [-2.875, 4.16, 26.141], [-3.603, 9.306, 26.14], [-5.787, 6.218, 26.142], [2.224, 5.187, 26.139], [0.04, 2.098, 26.141], [-3.239, 6.734, 26.934], [-1.054, 9.823, 26.913], [-6.15, 8.792, 26.929], [-3.966, 11.881, 26.911], [-0.326, 4.674, 26.926], [1.859, 7.763, 26.904], [-2.14, 8.284, 29.07], [-4.333, 5.182, 29.066], [-5.056, 10.345, 29.067], [-7.25, 7.244, 29.062], [0.775, 6.223, 29.058], [-1.418, 3.12, 29.053], [-1.777, 5.705, 29.096], [0.41, 8.792, 29.075], [-4.694, 7.765, 29.101], [-2.509, 10.856, 29.083], [1.134, 3.644, 29.09], [3.317, 6.734, 29.075]]}, "structure_relaxed_in_r2scan": {"lattice_angstrom": [[4.37, 6.18, 0.0], [-8.74, 6.18, 0.0], [0.708, -2.053, 48.522]], "species": ["Zr", "Zr", "Zr", "Zr", "Zr", "Zr", "Si", "Si", "Si", "Si", "Si", "Si", "Si", "Si", "Si", "Si", "Si", "Zr", "Zr", "Zr", "Zr", "Zr", "Zr", "Sb", "Al", "Al", "Al", "Sb", "Al", "Sb", "Al", "Sb", "Sb", "Al", "Sb", "Al", "Sb", "Al", "Al", "Al", "Sb", "Sb", "Al", "Al", "Al", "Sb", "Sb", "Sb", "Al", "Al", "Al", "Sb", "Sb", "Sb", "Al", "Al", "Al", "Sb", "Sb", "Sb", "Al", "Al", "Al", "Sb", "Sb", "Sb", "Al", "Al", "Al", "Sb", "Sb", "Sb", "Al", "Al", "Al", "Sb", "Sb", "Sb", "Al", "Sb", "Al", "Sb", "Sb", "Al", "Sb", "Al", "Sb", "Al", "Al", "Sb", "Al", "Sb", "Al", "Sb", "Sb", "Al", "Sb", "Al", "Al", "Sb", "Al", "Al", "Sb", "Zr", "Zr", "Zr", "Zr", "Zr", "Zr", "Si", "Si", "Si", "Si", "Si", "Si", "Si", "Si", "Si", "Si", "Si", "Zr", "Zr", "Zr", "Zr", "Zr", "Zr", "Si", "Si", "Si", "Si", "Si", "Si", "Si", "Si", "Si", "Si", "Si", "Si", "Zr", "Zr", "Zr", "Zr", "Zr", "Zr", "Si", "Si", "Si", "Si", "Si", "Si", "Si", "Si", "Si", "Si", "Si", "Si", "Zr", "Zr", "Zr", "Zr", "Zr", "Zr", "Si", "Si", "Si", "Si", "Si", "Si", "Si", "Si", "Si", "Si", "Si", "Si"], "cartesian_positions_angstrom": [[1.501, 7.24, -17.3], [-0.676, 4.16, -17.301], [-3.586, 6.156, -17.28], [-1.356, 9.32, -17.28], [-6.535, 8.242, -17.282], [-4.304, 11.412, -17.28], [-3.957, 8.788, -16.612], [-1.038, 6.723, -16.577], [1.868, 4.662, -16.555], [-6.092, 5.672, -16.377], [-0.453, 1.69, -16.222], [-3.069, 3.54, -16.152], [-2.489, 7.75, -15.08], [-5.423, 9.822, -15.04], [0.386, 5.674, -15.004], [-7.606, 6.731, -14.907], [-4.636, 4.67, -14.754], [2.918, 6.202, -14.262], [-2.877, 10.288, -14.248], [0.019, 8.217, -14.184], [-4.975, 7.331, -14.184], [0.77, 3.106, -14.19], [-2.09, 5.241, -14.126], [-1.836, 2.541, -12.659], [-5.644, 10.182, -12.599], [0.612, 5.618, -12.453], [-5.465, 5.199, -12.271], [-2.45, 7.877, -12.306], [-8.206, 5.813, -12.105], [-6.553, 7.862, -11.695], [-2.07, 3.176, -10.039], [-4.433, 4.488, -9.9], [0.054, 4.831, -9.87], [-2.229, 9.072, -9.799], [-4.293, 10.799, -9.7], [2.174, 3.244, -9.547], [-2.157, 1.651, -7.75], [-4.398, 6.089, -7.708], [0.05, 6.247, -7.623], [4.345, 6.234, -7.591], [-2.218, 7.63, -7.588], [-6.538, 7.682, -7.568], [-2.185, 9.27, -5.463], [-6.555, 9.27, -5.463], [-2.185, 3.09, -5.463], [-4.37, 4.635, -5.463], [-4.37, 10.816, -5.463], [0.0, 4.635, -5.463], [-4.37, 6.18, -3.278], [-4.37, 12.361, -3.278], [0.0, 6.18, -3.278], [-2.185, 7.725, -3.278], [-6.555, 7.725, -3.278], [2.185, 7.725, -3.278], [-2.185, 9.27, -1.092], [-6.555, 9.27, -1.092], [-2.185, 3.09, -1.092], [-4.37, 4.635, -1.092], [-4.37, 10.816, -1.092], [0.0, 4.635, -1.092], [-4.37, 6.18, 1.092], [-8.74, 6.18, 1.092], [0.0, 6.18, 1.092], [-2.185, 7.725, 1.092], [-6.555, 7.725, 1.092], [2.185, 7.725, 1.092], [-2.185, 9.27, 3.278], [-6.555, 9.27, 3.278], [-2.185, 3.09, 3.278], [-4.37, 4.635, 3.278], [-4.37, 10.816, 3.278], [0.0, 4.635, 3.278], [-4.37, 6.18, 5.463], [-8.74, 6.18, 5.463], [0.0, 6.18, 5.463], [-2.185, 7.725, 5.463], [-6.555, 7.725, 5.463], [2.185, 7.725, 5.463], [-2.184, 9.292, 7.594], [-4.376, 4.644, 7.629], [-2.213, 3.068, 7.654], [-0.019, 4.601, 7.656], [-4.351, 10.848, 7.671], [-6.538, 9.281, 7.683], [-2.172, 7.702, 9.717], [-4.389, 6.236, 9.768], [2.132, 7.616, 9.78], [0.051, 0.087, 9.83], [-0.052, 6.079, 9.884], [-6.52, 7.834, 9.955], [-2.201, 9.423, 11.715], [-4.3, 4.625, 11.881], [-2.244, 2.89, 11.984], [-4.32, 11.012, 12.06], [-0.078, 4.487, 12.084], [-6.449, 9.366, 12.232], [-2.195, 7.866, 13.871], [-3.856, 5.822, 14.29], [-1.118, 5.2, 14.451], [1.905, 7.877, 14.489], [-3.769, 11.797, 14.64], [-5.659, 4.002, 14.785], [-6.224, 8.724, 14.848], [2.263, 5.246, 16.308], [-3.617, 9.287, 16.374], [-0.621, 7.334, 16.367], [0.001, 2.037, 16.369], [-2.896, 4.109, 16.431], [-5.838, 6.204, 16.446], [-0.283, 4.672, 16.932], [-3.252, 6.733, 17.091], [-4.001, 11.856, 17.19], [-1.072, 9.824, 17.226], [1.863, 7.752, 17.266], [1.282, 3.544, 18.334], [-4.84, 7.872, 18.406], [-1.738, 5.674, 18.558], [-2.52, 10.845, 18.74], [3.316, 6.725, 18.762], [0.395, 8.79, 18.797], [-4.321, 5.235, 19.463], [-2.183, 8.246, 19.465], [-1.373, 3.143, 19.463], [0.767, 6.158, 19.464], [-5.066, 10.342, 19.484], [-7.257, 7.244, 19.484], [-1.054, 9.819, 21.597], [-3.24, 6.731, 21.603], [-3.967, 11.877, 21.606], [-6.156, 8.792, 21.602], [1.867, 7.756, 21.591], [-0.315, 4.666, 21.601], [-0.694, 7.233, 21.62], [-2.867, 4.161, 21.616], [-3.602, 9.299, 21.633], [-5.781, 6.218, 21.632], [2.219, 5.173, 21.642], [0.048, 2.101, 21.636], [0.404, 8.789, 23.764], [-1.78, 5.699, 23.784], [-2.505, 10.848, 23.778], [-4.69, 7.758, 23.787], [3.316, 6.73, 23.778], [1.131, 3.641, 23.793], [-2.143, 8.274, 24.57], [-4.329, 5.183, 24.567], [-5.057, 10.335, 24.569], [-7.243, 7.243, 24.566], [0.768, 6.217, 24.571], [-1.419, 3.124, 24.566], [-0.69, 7.244, 26.137], [-2.873, 4.157, 26.134], [-3.6, 9.304, 26.138], [-5.784, 6.214, 26.136], [2.225, 5.185, 26.138], [0.04, 2.096, 26.134], [-3.238, 6.73, 26.94], [-1.051, 9.819, 26.921], [-6.147, 8.789, 26.928], [-3.962, 11.88, 26.918], [-0.326, 4.67, 26.928], [1.858, 7.763, 26.913], [-2.14, 8.284, 29.088], [-4.337, 5.175, 29.084], [-5.055, 10.34, 29.073], [-7.245, 7.241, 29.072], [0.775, 6.224, 29.07], [-1.424, 3.116, 29.064], [-1.774, 5.698, 29.112], [0.413, 8.789, 29.104], [-4.698, 7.761, 29.107], [-2.512, 10.853, 29.102], [1.13, 3.64, 29.1], [3.312, 6.734, 29.104]]}}, {"contact_face": "(010)", "contact_strains_percent": [3.2, -3.2], "area_angstrom2": 81.0, "formula": "Al41Sb39Si60Zr37", "electron_barrier_eV": 0.73, "hole_barrier_eV": 0.84, "interface_energy_J_per_m2": 0.85, "k_mesh": [4, 4, 1], "largest_force_eV_per_angstrom": 0.055, "relaxation_settled": true, "thickest_mixed_layer_angstrom": 0.4, "contact_atoms": 97, "contact_atoms_over_3.6_angstrom_from_the_semiconductors": 73, "structure_from_the_learned_potential": {"lattice_angstrom": [[4.37, 6.18, 0.0], [-8.74, 6.18, 0.0], [0.69, -5.027, 48.942]], "species": ["Zr", "Zr", "Zr", "Zr", "Zr", "Zr", "Si", "Si", "Si", "Si", "Si", "Si", "Si", "Si", "Si", "Si", "Si", "Si", "Zr", "Zr", "Zr", "Zr", "Zr", "Zr", "Al", "Al", "Al", "Zr", "Sb", "Sb", "Al", "Sb", "Sb", "Sb", "Al", "Al", "Al", "Sb", "Al", "Sb", "Al", "Sb", "Sb", "Al", "Al", "Al", "Al", "Sb", "Sb", "Sb", "Al", "Al", "Al", "Sb", "Sb", "Sb", "Al", "Al", "Al", "Sb", "Sb", "Sb", "Al", "Al", "Al", "Sb", "Sb", "Sb", "Al", "Al", "Al", "Sb", "Sb", "Sb", "Al", "Al", "Al", "Sb", "Sb", "Sb", "Al", "Sb", "Al", "Al", "Sb", "Sb", "Sb", "Sb", "Al", "Al", "Al", "Sb", "Al", "Sb", "Al", "Al", "Sb", "Sb", "Sb", "Al", "Sb", "Sb", "Al", "Al", "Al", "Zr", "Zr", "Zr", "Zr", "Zr", "Zr", "Si", "Si", "Si", "Si", "Si", "Si", "Si", "Si", "Si", "Si", "Si", "Si", "Zr", "Zr", "Zr", "Zr", "Zr", "Zr", "Si", "Si", "Si", "Si", "Si", "Si", "Si", "Si", "Si", "Si", "Si", "Si", "Zr", "Zr", "Zr", "Zr", "Zr", "Zr", "Si", "Si", "Si", "Si", "Si", "Si", "Si", "Si", "Si", "Si", "Si", "Si", "Zr", "Zr", "Zr", "Zr", "Zr", "Zr", "Si", "Si", "Si", "Si", "Si", "Si", "Si", "Si", "Si", "Si", "Si", "Si"], "cartesian_positions_angstrom": [[-0.731, 7.062, -17.568], [-2.92, 3.966, -17.565], [-5.836, 6.034, -17.552], [-3.663, 9.128, -17.549], [0.003, 1.917, -17.541], [2.194, 4.993, -17.531], [-3.304, 6.544, -16.762], [-1.088, 9.626, -16.759], [-0.375, 4.508, -16.722], [1.8, 7.57, -16.711], [-4.004, 11.698, -16.661], [-6.179, 8.596, -16.62], [-2.204, 8.086, -15.328], [-1.493, 2.968, -15.285], [-4.373, 4.979, -15.269], [0.715, 6.031, -15.201], [-7.27, 7.034, -15.138], [-5.094, 10.171, -15.123], [1.072, 3.458, -14.474], [-1.87, 5.578, -14.462], [3.272, 6.605, -14.463], [-2.505, 10.604, -14.451], [0.318, 8.536, -14.331], [-4.724, 7.544, -14.322], [-1.425, 3.344, -12.817], [-4.225, 4.915, -12.724], [0.368, 5.482, -12.51], [-5.043, 10.392, -12.428], [-2.3, 8.193, -12.428], [-6.836, 8.209, -12.009], [-6.826, 5.601, -11.936], [2.193, 7.256, -11.72], [-4.457, 4.57, -9.963], [-0.088, 4.697, -9.874], [-2.183, 9.076, -9.826], [-2.2, 3.047, -9.787], [2.191, 3.33, -9.706], [-4.16, 10.885, -9.684], [-4.385, 6.112, -7.713], [-6.484, 7.774, -7.677], [-0.026, 6.148, -7.647], [-2.205, 7.642, -7.612], [2.15, 7.703, -7.616], [0.039, 0.112, -7.562], [-2.185, 9.27, -5.463], [-6.555, 9.27, -5.463], [-2.185, 3.09, -5.463], [-4.37, 4.635, -5.463], [-4.37, 10.816, -5.463], [0.0, 4.635, -5.463], [-4.37, 6.18, -3.278], [-4.37, 12.361, -3.278], [0.0, 6.18, -3.278], [-2.185, 7.725, -3.278], [-6.555, 7.725, -3.278], [2.185, 7.725, -3.278], [-2.185, 9.27, -1.092], [-6.555, 9.27, -1.092], [-2.185, 3.09, -1.092], [-4.37, 4.635, -1.092], [-4.37, 10.816, -1.092], [0.0, 4.635, -1.092], [-4.37, 6.18, 1.092], [-8.74, 6.18, 1.092], [0.0, 6.18, 1.092], [-2.185, 7.725, 1.092], [-6.555, 7.725, 1.092], [2.185, 7.725, 1.092], [-2.185, 9.27, 3.278], [-6.555, 9.27, 3.278], [-2.185, 3.09, 3.278], [-4.37, 4.635, 3.278], [-4.37, 10.816, 3.278], [0.0, 4.635, 3.278], [-4.37, 6.18, 5.463], [-8.74, 6.18, 5.463], [0.0, 6.18, 5.463], [-2.185, 7.725, 5.463], [-6.555, 7.725, 5.463], [2.185, 7.725, 5.463], [-2.18, 9.291, 7.6], [-4.371, 4.645, 7.646], [-2.214, 3.072, 7.647], [-6.537, 9.292, 7.648], [-4.347, 10.843, 7.668], [-0.023, 4.606, 7.672], [-2.178, 7.731, 9.759], [2.125, 7.62, 9.779], [-4.357, 6.209, 9.806], [0.038, 0.095, 9.809], [-0.069, 6.106, 9.89], [-6.502, 7.792, 9.88], [-2.228, 9.437, 11.789], [-4.282, 4.592, 11.939], [-2.225, 2.856, 12.001], [2.275, 3.233, 12.027], [-4.328, 11.051, 12.05], [-0.092, 4.48, 12.063], [-2.363, 7.958, 13.978], [-3.52, 5.624, 14.337], [2.008, 7.803, 14.491], [-6.328, 8.63, 14.614], [-0.744, 4.724, 14.707], [-3.909, 11.747, 14.713], [-5.524, 3.933, 14.843], [-0.678, 7.263, 16.411], [-3.724, 9.238, 16.443], [2.144, 5.127, 16.446], [-0.034, 2.035, 16.502], [-5.895, 6.192, 16.512], [-2.953, 4.023, 16.535], [-3.301, 6.656, 17.135], [-0.393, 4.625, 17.225], [-4.066, 11.826, 17.272], [-1.152, 9.771, 17.33], [1.806, 7.675, 17.366], [-6.245, 8.748, 17.382], [-2.241, 8.192, 18.708], [-4.402, 5.152, 18.74], [0.686, 6.134, 18.776], [-1.477, 3.067, 18.779], [-5.149, 10.295, 18.791], [-7.339, 7.18, 18.799], [-1.859, 5.642, 19.599], [-2.592, 10.781, 19.613], [0.312, 8.727, 19.615], [-4.768, 7.703, 19.616], [1.046, 3.581, 19.634], [3.237, 6.666, 19.637], [-2.955, 4.093, 21.746], [-0.041, 2.033, 21.76], [-5.866, 6.155, 21.749], [-0.77, 7.183, 21.747], [2.143, 5.122, 21.76], [-3.682, 9.241, 21.75], [-1.133, 9.761, 21.784], [1.779, 7.701, 21.791], [-4.041, 11.817, 21.794], [-3.313, 6.668, 21.78], [-0.41, 4.613, 21.79], [-6.227, 8.728, 21.79], [-4.411, 5.125, 23.916], [-1.501, 3.066, 23.92], [-7.323, 7.184, 23.92], [-2.227, 8.214, 23.917], [0.685, 6.156, 23.921], [-5.139, 10.273, 23.922], [0.318, 8.73, 24.744], [3.234, 6.668, 24.746], [-2.591, 10.787, 24.745], [-1.867, 5.64, 24.746], [1.049, 3.578, 24.746], [-4.776, 7.697, 24.745], [-2.961, 4.095, 26.261], [-0.044, 2.032, 26.261], [-5.87, 6.152, 26.261], [-0.775, 7.185, 26.262], [2.141, 5.122, 26.261], [-3.685, 9.243, 26.262], [1.775, 7.698, 27.087], [-4.048, 11.817, 27.088], [-1.138, 9.759, 27.089], [-0.411, 4.608, 27.087], [-6.233, 8.726, 27.089], [-3.323, 6.669, 27.091], [-1.504, 3.065, 29.216], [-7.318, 7.178, 29.222], [-4.414, 5.124, 29.223], [0.683, 6.153, 29.214], [-5.136, 10.271, 29.221], [-2.228, 8.214, 29.224], [0.321, 8.73, 29.255], [3.237, 6.67, 29.247], [-2.587, 10.789, 29.265], [-1.864, 5.639, 29.256], [1.051, 3.576, 29.247], [-4.774, 7.7, 29.267]]}, "structure_relaxed_in_r2scan": {"lattice_angstrom": [[4.37, 6.18, 0.0], [-8.74, 6.18, 0.0], [0.715, -5.022, 48.956]], "species": ["Zr", "Zr", "Zr", "Zr", "Zr", "Zr", "Si", "Si", "Si", "Si", "Si", "Si", "Si", "Si", "Si", "Si", "Si", "Si", "Zr", "Zr", "Zr", "Zr", "Zr", "Zr", "Al", "Al", "Al", "Zr", "Sb", "Sb", "Al", "Sb", "Sb", "Sb", "Al", "Al", "Al", "Sb", "Al", "Sb", "Al", "Sb", "Sb", "Al", "Al", "Al", "Al", "Sb", "Sb", "Sb", "Al", "Al", "Al", "Sb", "Sb", "Sb", "Al", "Al", "Al", "Sb", "Sb", "Sb", "Al", "Al", "Al", "Sb", "Sb", "Sb", "Al", "Al", "Al", "Sb", "Sb", "Sb", "Al", "Al", "Al", "Sb", "Sb", "Sb", "Al", "Sb", "Al", "Al", "Sb", "Sb", "Sb", "Sb", "Al", "Al", "Al", "Sb", "Al", "Sb", "Al", "Al", "Sb", "Sb", "Sb", "Al", "Sb", "Sb", "Al", "Al", "Al", "Zr", "Zr", "Zr", "Zr", "Zr", "Zr", "Si", "Si", "Si", "Si", "Si", "Si", "Si", "Si", "Si", "Si", "Si", "Si", "Zr", "Zr", "Zr", "Zr", "Zr", "Zr", "Si", "Si", "Si", "Si", "Si", "Si", "Si", "Si", "Si", "Si", "Si", "Si", "Zr", "Zr", "Zr", "Zr", "Zr", "Zr", "Si", "Si", "Si", "Si", "Si", "Si", "Si", "Si", "Si", "Si", "Si", "Si", "Zr", "Zr", "Zr", "Zr", "Zr", "Zr", "Si", "Si", "Si", "Si", "Si", "Si", "Si", "Si", "Si", "Si", "Si", "Si"], "cartesian_positions_angstrom": [[-0.74, 7.052, -17.562], [-2.929, 3.959, -17.562], [-5.845, 6.023, -17.543], [-3.681, 9.119, -17.542], [-0.009, 1.906, -17.533], [2.177, 4.976, -17.525], [-3.304, 6.531, -16.79], [-1.101, 9.619, -16.795], [-0.38, 4.497, -16.699], [1.789, 7.558, -16.704], [-4.01, 11.695, -16.652], [-6.208, 8.588, -16.599], [-2.215, 8.079, -15.342], [-1.502, 2.961, -15.271], [-4.376, 4.971, -15.292], [0.71, 6.022, -15.17], [-7.279, 7.019, -15.052], [-5.098, 10.163, -15.128], [1.068, 3.452, -14.457], [-1.885, 5.592, -14.472], [3.276, 6.58, -14.502], [-2.503, 10.59, -14.466], [0.288, 8.543, -14.363], [-4.719, 7.543, -14.323], [-1.549, 3.394, -12.81], [-4.209, 4.905, -12.773], [0.298, 5.487, -12.496], [-4.929, 10.394, -12.432], [-2.335, 8.187, -12.481], [-6.805, 8.283, -11.993], [-6.769, 5.696, -12.066], [2.197, 7.23, -11.771], [-4.416, 4.572, -9.98], [-0.085, 4.688, -9.857], [-2.183, 9.124, -9.869], [-2.197, 3.005, -9.832], [2.198, 3.317, -9.651], [-4.2, 10.893, -9.675], [-4.368, 6.11, -7.719], [-6.491, 7.744, -7.64], [-0.03, 6.167, -7.644], [-2.205, 7.675, -7.635], [2.158, 7.714, -7.618], [0.031, 0.099, -7.559], [-2.185, 9.27, -5.463], [-6.555, 9.27, -5.463], [-2.185, 3.09, -5.463], [-4.37, 4.635, -5.463], [-4.37, 10.816, -5.463], [0.0, 4.635, -5.463], [-4.37, 6.18, -3.278], [-4.37, 12.361, -3.278], [0.0, 6.18, -3.278], [-2.185, 7.725, -3.278], [-6.555, 7.725, -3.278], [2.185, 7.725, -3.278], [-2.185, 9.27, -1.092], [-6.555, 9.27, -1.092], [-2.185, 3.09, -1.092], [-4.37, 4.635, -1.092], [-4.37, 10.816, -1.092], [0.0, 4.635, -1.092], [-4.37, 6.18, 1.092], [-8.74, 6.18, 1.092], [0.0, 6.18, 1.092], [-2.185, 7.725, 1.092], [-6.555, 7.725, 1.092], [2.185, 7.725, 1.092], [-2.185, 9.27, 3.278], [-6.555, 9.27, 3.278], [-2.185, 3.09, 3.278], [-4.37, 4.635, 3.278], [-4.37, 10.816, 3.278], [0.0, 4.635, 3.278], [-4.37, 6.18, 5.463], [-8.74, 6.18, 5.463], [0.0, 6.18, 5.463], [-2.185, 7.725, 5.463], [-6.555, 7.725, 5.463], [2.185, 7.725, 5.463], [-2.191, 9.283, 7.612], [-4.379, 4.636, 7.63], [-2.215, 3.058, 7.666], [-6.55, 9.295, 7.654], [-4.357, 10.846, 7.674], [-0.031, 4.613, 7.669], [-2.191, 7.703, 9.753], [2.124, 7.62, 9.809], [-4.397, 6.218, 9.778], [0.03, 0.072, 9.848], [-0.066, 6.086, 9.911], [-6.536, 7.813, 9.883], [-2.243, 9.385, 11.791], [-4.345, 4.59, 11.882], [-2.267, 2.882, 12.032], [2.263, 3.212, 12.079], [-4.328, 11.025, 12.108], [-0.114, 4.498, 12.116], [-2.292, 7.828, 13.974], [-3.862, 5.681, 14.306], [1.921, 7.86, 14.525], [-6.275, 8.564, 14.64], [-1.126, 5.156, 14.54], [-3.848, 11.731, 14.752], [-5.695, 3.934, 14.88], [-0.643, 7.291, 16.435], [-3.711, 9.229, 16.449], [2.213, 5.122, 16.423], [-0.006, 1.992, 16.48], [-5.876, 6.197, 16.512], [-2.955, 4.048, 16.474], [-3.278, 6.658, 17.121], [-0.375, 4.642, 17.023], [-4.045, 11.804, 17.298], [-1.128, 9.783, 17.336], [1.849, 7.67, 17.342], [-6.239, 8.76, 17.408], [-2.22, 8.192, 18.703], [-4.364, 5.147, 18.723], [0.711, 6.092, 18.698], [-1.442, 3.092, 18.696], [-5.126, 10.299, 18.83], [-7.332, 7.172, 18.814], [-1.827, 5.632, 19.564], [-2.569, 10.783, 19.596], [0.349, 8.713, 19.589], [-4.754, 7.697, 19.596], [1.064, 3.578, 19.622], [3.257, 6.662, 19.617], [-2.934, 4.087, 21.734], [-0.026, 2.033, 21.75], [-5.849, 6.153, 21.743], [-0.75, 7.18, 21.735], [2.157, 5.12, 21.749], [-3.667, 9.235, 21.744], [-1.113, 9.752, 21.752], [1.793, 7.697, 21.771], [-4.033, 11.817, 21.775], [-3.292, 6.658, 21.748], [-0.394, 4.609, 21.766], [-6.217, 8.723, 21.771], [-4.395, 5.119, 23.894], [-1.488, 3.062, 23.901], [-7.307, 7.177, 23.901], [-2.21, 8.207, 23.896], [0.699, 6.153, 23.903], [-5.123, 10.268, 23.902], [0.335, 8.725, 24.759], [3.249, 6.664, 24.762], [-2.576, 10.783, 24.762], [-1.85, 5.636, 24.76], [1.065, 3.575, 24.761], [-4.76, 7.693, 24.762], [-2.945, 4.092, 26.246], [-0.028, 2.029, 26.247], [-5.855, 6.149, 26.25], [-0.76, 7.181, 26.247], [2.158, 5.119, 26.249], [-3.67, 9.24, 26.249], [1.79, 7.697, 27.107], [-4.033, 11.813, 27.109], [-1.124, 9.755, 27.108], [-0.395, 4.605, 27.107], [-6.219, 8.723, 27.109], [-3.308, 6.666, 27.107], [-1.494, 3.061, 29.238], [-7.307, 7.174, 29.244], [-4.408, 5.118, 29.243], [0.692, 6.152, 29.238], [-5.117, 10.261, 29.238], [-2.217, 8.215, 29.247], [0.329, 8.726, 29.262], [3.249, 6.665, 29.258], [-2.579, 10.784, 29.275], [-1.856, 5.637, 29.261], [1.069, 3.568, 29.256], [-4.768, 7.698, 29.276]]}}, {"contact_face": "(110)", "contact_strains_percent": [-1.1, -2.7], "area_angstrom2": 81.0, "formula": "Al36Sb37Si41Zr24", "electron_barrier_eV": 0.78, "hole_barrier_eV": 0.8, "interface_energy_J_per_m2": 0.97, "rough_electron_barriers_at_the_semiconductors_upper_and_lower_faces_from_the_field_in_its_middle_eV": [0.91, 0.65], "k_mesh": [4, 4, 1], "largest_force_eV_per_angstrom": 0.037, "relaxation_settled": true, "thickest_mixed_layer_angstrom": 0.0, "contact_atoms": 65, "contact_atoms_over_3.6_angstrom_from_the_semiconductors": 45, "structure_from_the_learned_potential": {"lattice_angstrom": [[4.37, 6.18, 0.0], [-8.74, 6.18, 0.0], [-1.432, 0.744, 40.243]], "species": ["Si", "Si", "Si", "Si", "Si", "Si", "Si", "Si", "Si", "Zr", "Zr", "Zr", "Zr", "Zr", "Zr", "Si", "Si", "Si", "Sb", "Al", "Sb", "Al", "Al", "Sb", "Al", "Sb", "Al", "Sb", "Al", "Sb", "Sb", "Sb", "Al", "Al", "Sb", "Al", "Al", "Al", "Al", "Sb", "Sb", "Sb", "Al", "Al", "Al", "Sb", "Sb", "Sb", "Al", "Al", "Al", "Sb", "Sb", "Sb", "Al", "Al", "Al", "Sb", "Sb", "Sb", "Al", "Al", "Al", "Sb", "Sb", "Sb", "Al", "Al", "Al", "Sb", "Sb", "Sb", "Sb", "Al", "Al", "Sb", "Al", "Sb", "Al", "Al", "Sb", "Sb", "Al", "Sb", "Sb", "Sb", "Al", "Sb", "Al", "Sb", "Al", "Si", "Si", "Zr", "Zr", "Zr", "Zr", "Zr", "Zr", "Si", "Si", "Si", "Si", "Si", "Si", "Si", "Si", "Si", "Si", "Si", "Si", "Zr", "Zr", "Zr", "Zr", "Zr", "Zr", "Si", "Si", "Si", "Si", "Si", "Si", "Si", "Si", "Si", "Si", "Si", "Si", "Zr", "Zr", "Zr", "Zr", "Zr", "Zr", "Si", "Si", "Si"], "cartesian_positions_angstrom": [[3.173, 6.893, -16.632], [-2.661, 10.986, -16.619], [0.243, 8.934, -16.617], [-5.008, 10.802, -16.299], [0.828, 6.654, -16.272], [-2.099, 8.696, -16.251], [0.654, 3.315, -15.538], [-5.145, 7.432, -15.505], [-2.247, 5.395, -15.489], [-1.984, 2.683, -15.041], [-7.804, 6.788, -15.032], [-4.906, 4.716, -15.005], [-3.748, 9.559, -14.364], [2.122, 5.418, -14.345], [-0.745, 7.452, -14.288], [-6.335, 8.912, -13.958], [-0.536, 4.652, -13.881], [-3.412, 6.806, -13.863], [-1.623, 9.56, -12.464], [-4.532, 11.858, -12.309], [1.962, 7.657, -12.297], [-4.776, 5.8, -12.064], [-0.256, 6.079, -11.898], [-6.872, 7.467, -11.88], [-2.248, 2.958, -9.915], [-4.449, 10.786, -9.844], [2.128, 3.019, -9.798], [-0.077, 4.528, -9.78], [-2.08, 9.557, -9.775], [-4.184, 4.777, -9.673], [-2.121, 7.808, -7.718], [2.153, 7.687, -7.673], [4.321, 6.146, -7.653], [-0.03, 6.152, -7.64], [-6.586, 7.673, -7.625], [-4.294, 6.299, -7.535], [-2.185, 9.27, -5.463], [-6.555, 9.27, -5.463], [-2.185, 3.09, -5.463], [-4.37, 4.635, -5.463], [-4.37, 10.816, -5.463], [0.0, 4.635, -5.463], [-4.37, 6.18, -3.278], [-4.37, 12.361, -3.278], [0.0, 6.18, -3.278], [-2.185, 7.725, -3.278], [-6.555, 7.725, -3.278], [2.185, 7.725, -3.278], [-2.185, 9.27, -1.092], [-6.555, 9.27, -1.092], [-2.185, 3.09, -1.092], [-4.37, 4.635, -1.092], [-4.37, 10.816, -1.092], [0.0, 4.635, -1.092], [-4.37, 6.18, 1.092], [-8.74, 6.18, 1.092], [0.0, 6.18, 1.092], [-2.185, 7.725, 1.092], [-6.555, 7.725, 1.092], [2.185, 7.725, 1.092], [-2.185, 9.27, 3.278], [-6.555, 9.27, 3.278], [-2.185, 3.09, 3.278], [-4.37, 4.635, 3.278], [-4.37, 10.816, 3.278], [0.0, 4.635, 3.278], [-4.37, 6.18, 5.463], [-8.74, 6.18, 5.463], [0.0, 6.18, 5.463], [-2.185, 7.725, 5.463], [-6.555, 7.725, 5.463], [2.185, 7.725, 5.463], [-4.388, 4.516, 7.558], [2.18, 3.132, 7.625], [-2.142, 3.088, 7.64], [-4.377, 10.838, 7.651], [-2.244, 9.257, 7.65], [0.02, 4.674, 7.697], [-4.457, 6.155, 9.599], [0.02, 0.074, 9.793], [-6.545, 7.772, 9.814], [-2.255, 7.651, 9.804], [0.012, 6.265, 9.867], [-2.137, 1.638, 9.875], [-4.748, 10.929, 11.959], [-4.14, 4.855, 11.986], [-2.0, 3.263, 12.03], [-0.091, 5.194, 12.35], [-2.804, 7.246, 12.431], [-5.671, 7.96, 12.691], [-7.958, 6.125, 13.786], [-2.369, 1.801, 13.992], [-5.348, 3.838, 14.038], [2.209, 5.224, 14.294], [-3.58, 9.354, 14.369], [-0.661, 7.331, 14.401], [-0.886, 3.881, 15.086], [-3.836, 5.97, 15.099], [-6.709, 8.034, 15.298], [-0.636, 1.156, 15.563], [-3.53, 3.236, 15.592], [-6.468, 5.299, 15.64], [-5.139, 10.279, 16.284], [0.686, 6.142, 16.311], [-2.237, 8.173, 16.343], [-1.671, 5.885, 16.682], [1.247, 3.894, 16.716], [-4.548, 7.984, 16.745], [-4.715, 4.673, 17.457], [-7.645, 6.716, 17.518], [-1.796, 2.605, 17.453], [-0.099, 8.113, 17.961], [-3.019, 10.165, 17.976], [2.807, 6.05, 17.972], [-3.276, 6.694, 18.736], [-6.205, 8.764, 18.733], [-0.378, 4.649, 18.73], [-3.023, 3.967, 19.249], [-5.938, 6.031, 19.264], [-0.121, 1.919, 19.26], [-1.722, 8.911, 19.967], [-4.642, 10.964, 19.972], [1.189, 6.853, 19.966], [-1.139, 6.65, 20.36], [-4.057, 8.7, 20.363], [1.768, 4.583, 20.362], [-4.206, 5.4, 21.08], [-7.115, 7.455, 21.081], [-1.293, 3.34, 21.078], [0.418, 8.853, 21.599], [-2.496, 10.905, 21.602], [3.334, 6.789, 21.592], [-2.764, 7.44, 22.36], [-5.678, 9.495, 22.364], [0.146, 5.38, 22.352], [-2.517, 4.708, 22.856], [-5.425, 6.754, 22.865], [0.4, 2.635, 22.866]]}, "structure_relaxed_in_r2scan": {"lattice_angstrom": [[4.37, 6.18, 0.0], [-8.74, 6.18, 0.0], [-1.438, 0.725, 40.21]], "species": ["Si", "Si", "Si", "Si", "Si", "Si", "Si", "Si", "Si", "Zr", "Zr", "Zr", "Zr", "Zr", "Zr", "Si", "Si", "Si", "Sb", "Al", "Sb", "Al", "Al", "Sb", "Al", "Sb", "Al", "Sb", "Al", "Sb", "Sb", "Sb", "Al", "Al", "Sb", "Al", "Al", "Al", "Al", "Sb", "Sb", "Sb", "Al", "Al", "Al", "Sb", "Sb", "Sb", "Al", "Al", "Al", "Sb", "Sb", "Sb", "Al", "Al", "Al", "Sb", "Sb", "Sb", "Al", "Al", "Al", "Sb", "Sb", "Sb", "Al", "Al", "Al", "Sb", "Sb", "Sb", "Sb", "Al", "Al", "Sb", "Al", "Sb", "Al", "Al", "Sb", "Sb", "Al", "Sb", "Sb", "Sb", "Al", "Sb", "Al", "Sb", "Al", "Si", "Si", "Zr", "Zr", "Zr", "Zr", "Zr", "Zr", "Si", "Si", "Si", "Si", "Si", "Si", "Si", "Si", "Si", "Si", "Si", "Si", "Zr", "Zr", "Zr", "Zr", "Zr", "Zr", "Si", "Si", "Si", "Si", "Si", "Si", "Si", "Si", "Si", "Si", "Si", "Si", "Zr", "Zr", "Zr", "Zr", "Zr", "Zr", "Si", "Si", "Si"], "cartesian_positions_angstrom": [[3.142, 6.872, -16.602], [-2.684, 10.974, -16.575], [0.229, 8.909, -16.598], [-5.019, 10.797, -16.241], [0.809, 6.637, -16.228], [-2.104, 8.698, -16.214], [0.644, 3.342, -15.516], [-5.159, 7.431, -15.493], [-2.241, 5.407, -15.452], [-1.996, 2.686, -15.054], [-7.829, 6.812, -15.034], [-4.897, 4.703, -15.034], [-3.781, 9.519, -14.315], [2.109, 5.408, -14.296], [-0.766, 7.449, -14.266], [-6.372, 8.91, -13.939], [-0.542, 4.649, -13.857], [-3.427, 6.814, -13.865], [-1.596, 9.572, -12.468], [-4.556, 11.887, -12.279], [2.011, 7.685, -12.315], [-4.78, 5.828, -12.094], [-0.158, 6.044, -11.9], [-6.883, 7.472, -11.86], [-2.232, 2.963, -9.928], [-4.463, 10.777, -9.826], [2.12, 3.014, -9.789], [-0.062, 4.528, -9.763], [-2.085, 9.571, -9.804], [-4.186, 4.789, -9.698], [-2.126, 7.824, -7.721], [2.152, 7.7, -7.672], [4.319, 6.151, -7.652], [-0.034, 6.162, -7.635], [-6.575, 7.668, -7.616], [-4.284, 6.288, -7.544], [-2.185, 9.27, -5.463], [-6.555, 9.27, -5.463], [-2.185, 3.09, -5.463], [-4.37, 4.635, -5.463], [-4.37, 10.816, -5.463], [0.0, 4.635, -5.463], [-4.37, 6.18, -3.278], [-4.37, 12.361, -3.278], [0.0, 6.18, -3.278], [-2.185, 7.725, -3.278], [-6.555, 7.725, -3.278], [2.185, 7.725, -3.278], [-2.185, 9.27, -1.092], [-6.555, 9.27, -1.092], [-2.185, 3.09, -1.092], [-4.37, 4.635, -1.092], [-4.37, 10.816, -1.092], [0.0, 4.635, -1.092], [-4.37, 6.18, 1.092], [-8.74, 6.18, 1.092], [0.0, 6.18, 1.092], [-2.185, 7.725, 1.092], [-6.555, 7.725, 1.092], [2.185, 7.725, 1.092], [-2.185, 9.27, 3.278], [-6.555, 9.27, 3.278], [-2.185, 3.09, 3.278], [-4.37, 4.635, 3.278], [-4.37, 10.816, 3.278], [0.0, 4.635, 3.278], [-4.37, 6.18, 5.463], [-8.74, 6.18, 5.463], [0.0, 6.18, 5.463], [-2.185, 7.725, 5.463], [-6.555, 7.725, 5.463], [2.185, 7.725, 5.463], [-4.392, 4.534, 7.557], [2.182, 3.126, 7.621], [-2.152, 3.095, 7.648], [-4.377, 10.845, 7.647], [-2.24, 9.26, 7.658], [0.017, 4.674, 7.694], [-4.45, 6.173, 9.608], [0.056, 0.108, 9.777], [-6.527, 7.806, 9.807], [-2.236, 7.67, 9.82], [0.013, 6.236, 9.907], [-2.142, 1.626, 9.874], [-4.75, 10.963, 11.926], [-4.102, 4.839, 11.982], [-1.968, 3.22, 12.056], [-0.047, 5.103, 12.395], [-2.832, 7.259, 12.442], [-5.582, 7.894, 12.751], [-7.991, 6.141, 13.764], [-2.368, 1.808, 14.013], [-5.357, 3.855, 14.009], [2.232, 5.244, 14.302], [-3.587, 9.368, 14.352], [-0.641, 7.354, 14.374], [-0.877, 3.88, 15.128], [-3.855, 5.974, 15.11], [-6.702, 8.024, 15.295], [-0.641, 1.141, 15.551], [-3.547, 3.248, 15.577], [-6.491, 5.281, 15.606], [-5.134, 10.272, 16.28], [0.668, 6.118, 16.298], [-2.236, 8.177, 16.311], [-1.678, 5.9, 16.663], [1.259, 3.883, 16.713], [-4.545, 8.003, 16.731], [-4.73, 4.674, 17.434], [-7.652, 6.708, 17.498], [-1.812, 2.609, 17.438], [-0.113, 8.105, 17.941], [-3.022, 10.157, 17.976], [2.795, 6.047, 17.957], [-3.284, 6.69, 18.722], [-6.206, 8.759, 18.725], [-0.385, 4.636, 18.709], [-3.039, 3.956, 19.236], [-5.95, 6.018, 19.256], [-0.134, 1.905, 19.248], [-1.732, 8.9, 19.966], [-4.649, 10.957, 19.964], [1.179, 6.843, 19.958], [-1.147, 6.638, 20.351], [-4.061, 8.697, 20.354], [1.762, 4.578, 20.35], [-4.21, 5.399, 21.06], [-7.121, 7.452, 21.065], [-1.3, 3.341, 21.059], [0.41, 8.843, 21.598], [-2.507, 10.9, 21.603], [3.325, 6.78, 21.597], [-2.776, 7.433, 22.353], [-5.688, 9.488, 22.367], [0.145, 5.369, 22.342], [-2.52, 4.7, 22.851], [-5.436, 6.744, 22.866], [0.384, 2.626, 22.857]]}}], "notes_on_the_results": {"notes": ["the search could add or remove atoms at the chemical potentials given, as if from a reservoir, and the interface energy includes what that gained; had the two crystals been their only source, with pure elements left over, the same cells would give 1.46 J/m², or less if those elements reacted in turn"]}, "run_times": ["structure search with the learned potential PET-MAD, 4 runs (91 to 177 atoms): 548 to 1,019 s each on 16 vCPUs (AMD EPYC).", "r²SCAN relaxation in our DFT code, 3 runs (138 to 177 atoms): 318 to 610 s each on 16 vCPUs (AMD EPYC, Intel Xeon).", "r²SCAN single point in our DFT code (174 atoms): 442 s on 60 vCPUs (Intel Xeon).", "r²SCAN single point in our DFT code (177 atoms): 275 s on 60 vCPUs (Intel Xeon).", "r²SCAN single point in our DFT code (138 atoms): 181 s on 16 vCPUs (AMD EPYC)."]}